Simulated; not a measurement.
{"formula": "CaMgSi2O6", "space_group": "C2/c", "property": "the electronic and static permittivities, Born charges and optical vibrations at Γ", "method": {"name": "the dielectric response, starting from the crystal as relaxed in r²SCAN+D4", "program": "our DFT code", "run_in": "r²SCAN+D4", "as_run": ["Our DFT code calculated the response to a field by perturbation theory in r²SCAN, and the vibrations at Γ from displacements in r²SCAN+D4, for the relaxed crystal."], "by_quantity": ["birefringence: r²SCAN, of the electrons alone, at long wavelengths; in size", "electronic permittivity: r²SCAN", "refractive index: r²SCAN, of the electrons alone, at long wavelengths"], "in_general": "Perturbation theory gives the electronic permittivity and, except in most magnets, the Born charges. Where it can't take the ground state's functional, another stands in. Harmonic vibrations give the ions' part. Against measurements, r²SCAN's electronic permittivity was typically 5% off (HSE06's 2%), at worst 31% high or 66% low, and the top frequency 3%. Across 120 crystals, r²SCAN's static permittivity was typically 4% off below 20, and 21% above. Our DFT code gives the electrons' response and force constants. A repeat uses VASP. Our own scripts take slopes where runs give only forces or Berry phases, impose symmetry and sum rules, find the modes, and apply Gonze and Lee's formulas."}, "notes": ["Our DFT code calculated the response to a field by perturbation theory in r²SCAN, and the vibrations at Γ from displacements in r²SCAN+D4, for the relaxed crystal."], "structure": {"cell": {"a": 9.729, "b": 8.872, "c": 5.245, "beta": 105.89}, "sites": [["Ca", "4e", 0, 0.1986, 0.25], ["Mg", "4e", 0, 0.591, 0.25], ["Si", "8f", 0.2136, 0.0938, 0.7693], ["O", "8f", 0.1155, 0.4121, 0.1425], ["O", "8f", 0.1384, 0.2514, 0.6793], ["O", "8f", 0.1489, 0.018, 0.0037]], "relaxed_in": "r²SCAN+D4", "starting_structure": "a measured one from the Crystallography Open Database"}, "values": {"electronic_permittivity": "2.86 (in r²SCAN)", "static_permittivity": 8.0, "refractive_index": "1.691 (in r²SCAN)", "birefringence": "0.037 (in r²SCAN)", "lowest_optical_vibration_at_Γ_in_cm⁻¹": 116, "highest_vibration_at_Γ_without_the_longitudinal_shift_in_cm⁻¹": 1074, "highest_vibration_at_Γ_with_the_longitudinal_shift_in_cm⁻¹": 1142}, "notes_on_the_results": {"notes": ["Electronic permittivity ε∞, with the ions held: 2.84 along b, and from 2.81 to 2.93 in the plane of a and c, with a mean of 2.86. Well below the gap and above the vibrations, the mean gives a refractive index of 1.691, and the birefringence is 0.037.", "Born charges in e, as means over directions: Ca +2.43, Mg +2.14, Si +3.17, O1 −1.79 (principal values −2.21, −1.62 and −1.54), O2 −1.78 (principal values −2.19, −1.76 and −1.40), O3 −1.88 (principal values −2.78, −1.46 and −1.40).", "Static permittivity, with the ions free and the cell held: 7.19 along b, and from 7.39 to 9.33 in the plane of a and c, with a mean of 7.97. Of the 5.11 that the ions add to the mean, 1.07 comes from the vibration at 138 cm⁻¹ (kinetic energy 58% Ca and 31% O) and 0.80 from that at 451 cm⁻¹ (64% O, 24% Si and 12% Mg). The polar vibrations' mean frequency, weighted by what each adds and taken over inverse squares, is 239 cm⁻¹.", "Optical vibrations at Γ, without the longitudinal shift, run from 116 to 1074 cm⁻¹, and number 57. The lowest one's kinetic energy is 75% Ca, 13% Si and 11% O, and the highest one's 57% O and 43% Si. With the field that a long polar wave brings, the highest frequency in any direction is 1142 cm⁻¹."]}, "run_times": {"this_calculation": ["Our DFT code, r²SCAN+D4 finite-difference Γ-point phonons with their ground state (20 atoms, 45 k-points): 3.2 min on 16 vCPUs (AMD EPYC).", "Our DFT code, r²SCAN DFPT permittivity and Born charges with their ground state (20 atoms, 45 k-points): 47 s on 16 vCPUs (AMD EPYC).", "Together these used 65 vCPU-minutes."]}}